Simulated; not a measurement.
{"formula": "GdInTeSe", "space_group": "R3m", "property": "band gap", "method": {"name": "HSE06, without phonons or spin–orbit coupling, but for the values that name the coupling", "program": "dft", "known_error": "In our tests on 27 semiconductors to which it gave under 1 eV, HSE06 missed the measured gap by 0.2 eV on average."}, "notes": ["Whether the gap is direct is judged in the zone of the magnetic cell, which is twice as large as the crystal's primitive cell and folds its bands.", "That is with the moments along c, and is only an estimate, since a magnet's band edges may be other states in the two methods.", "The remaining notes are on the crystal's structure and ground state.", "r²SCAN+rVV10 can choose the wrong magnetic order, or give one to a crystal that really has none."], "values": {"band_gap_eV": 0.74, "gap_type": "direct", "least_direct_gap_eV": 0.74, "band_gap_with_spin_orbit_eV": 0.7}, "structure": {"cell": {"a": 4.28, "c": 23.562}, "sites": [["Gd", "3a", 0, 0, 0], ["In", "3a", 0, 0, 0.4934], ["Te", "3a", 0, 0, 0.2526], ["Se", "3a", 0, 0, 0.73]], "relaxed_in": "r²SCAN+rVV10", "starting_structure": "a calculated one from the Open Quantum Materials Database"}, "ground_state": {"method": "r²SCAN+rVV10", "program": "dft", "energy_above_hull_meV_per_atom": 71, "band_gap_eV": 0.58, "band_gap_with_spin_orbit_eV": 0.54, "magnetic_order": "antiferromagnetic"}, "notes_on_the_results": {"notes": ["The gap with spin–orbit coupling is HSE06's, less the 0.04 eV that the coupling takes from the gap in r²SCAN+rVV10 on this structure."]}, "run_times": {"this_property": ["HSE06 single point with band energies, 2 runs (8 atoms, 36 k-points, bands at 3 k-points, spin-polarised): 75 s each on 16 vCPUs (Intel Xeon).", "PBEsol+U single point, 2 runs (8 atoms, 12 k-points, spin-polarised): 8 s each on 4 vCPUs (Intel Xeon).", "PBEsol+U search for the lowest filling of the orbitals (8 atoms, 12 k-points, spin-polarised, light settings): 7 s on 4 vCPUs (Intel Xeon).", "Together these used 42 vCPU-minutes."]}}